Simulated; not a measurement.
{"series": "Ions by the loss of SH from Ge(SH)ₙ, in the gas", "what_changes": "the number of SH ligands, n", "about": "These values are gathered from the members' own records, and the series may have further members that aren't given here. A pair of members is compared in the methods that have both. The methods disagree on it if two put it in opposite orders, each by more than any stated margin, and it's otherwise too close to tell if one is within that margin. Signs are counted likewise. A percentage is null where the mean size is within the margin. Agreement between methods doesn't show that they're right.", "quantities": [{"quantity": "the threshold at 0 K of dissociative attachment, with the electron on what is lost, in eV", "methods_and_checks": ["A threshold is the least energy that an electron has to bring for the parts at rest, with no barrier or resonance calculated, and a negative one means that the step gives out energy. Single points in PySCF, in a triple-zeta basis with diffuse functions (quadruple zeta for CCSD(T)), on ωB97X-D3(BJ) structures, with a shared spin–orbit shift and, unless the value is vertical, zero-point energy. A member may never have been made. Each ion has the lowest form that any start reached. Other isomers weren't searched for, and may lie lower. Thresholds of attachment aren't checked against measurements."], "members": [{"member": "e⁻ + Ge(SH) → Ge + SH⁻", "note": "One determinant may give only part of the spin–orbit lowering of the free Ge, so thresholds that produce it may be too high.", "ωB97M-V": 1.04, "PBE0-D3(BJ)": 1.19, "r²SCAN-D4": 1.23, "B2GP-PLYP-D3(BJ)": 1.14, "CCSD(T)": 1.02}, {"member": "e⁻ + Ge(SH)2 → Ge(SH) + SH⁻", "ωB97M-V": 0.97, "PBE0-D3(BJ)": 1.08, "r²SCAN-D4": 1.05, "B2GP-PLYP-D3(BJ)": 1.09, "CCSD(T)": 0.99}, {"member": "e⁻ + Ge(SH)3 → Ge(SH)2 + SH⁻", "ωB97M-V": -0.98, "PBE0-D3(BJ)": -0.75, "r²SCAN-D4": -0.76, "B2GP-PLYP-D3(BJ)": -0.85, "CCSD(T)": -0.96}, {"member": "e⁻ + Ge(SH)4 → Ge(SH)3 + SH⁻", "ωB97M-V": 0.8, "PBE0-D3(BJ)": 0.83, "r²SCAN-D4": 0.71, "B2GP-PLYP-D3(BJ)": 0.89, "CCSD(T)": 0.87}], "agreement": {"margin": 0.05, "all methods": {"on_each_member's_sign": {"agree": 4, "disagree": 0}, "on_each_pair's_order": {"agree": 5, "disagree": 0, "too_close_to_tell": 1}}, "PBE0-D3(BJ) against ωB97M-V": {"on_each_member's_sign": {"agree": 4, "disagree": 0}, "on_each_pair's_order": {"agree": 6, "disagree": 0}, "mean_difference": 0.13, "mean_absolute_difference_as_percent_of_the_mean_size": 13.7, "mean_absolute_difference_in_changes_between_members_as_percent_of_their_mean_size": 10.3}, "r²SCAN-D4 against ωB97M-V": {"on_each_member's_sign": {"agree": 4, "disagree": 0}, "on_each_pair's_order": {"agree": 6, "disagree": 0}, "mean_difference": 0.1, "mean_absolute_difference_as_percent_of_the_mean_size": 15.3, "mean_absolute_difference_in_changes_between_members_as_percent_of_their_mean_size": 16.7}, "B2GP-PLYP-D3(BJ) against ωB97M-V": {"on_each_member's_sign": {"agree": 4, "disagree": 0}, "on_each_pair's_order": {"agree": 5, "disagree": 0, "too_close_to_tell": 1}, "mean_difference": 0.11, "mean_absolute_difference_as_percent_of_the_mean_size": 11.6, "mean_absolute_difference_in_changes_between_members_as_percent_of_their_mean_size": 2.2}, "CCSD(T) against ωB97M-V": {"on_each_member's_sign": {"agree": 4, "disagree": 0}, "on_each_pair's_order": {"agree": 5, "disagree": 0, "too_close_to_tell": 1}, "mean_difference": 0.0225, "mean_absolute_difference_as_percent_of_the_mean_size": 3.4, "mean_absolute_difference_in_changes_between_members_as_percent_of_their_mean_size": 4.3}}}, {"quantity": "the threshold at 0 K of dissociative ionisation, in eV", "methods_and_checks": ["A threshold is the least energy that an electron has to bring for the parts at rest, with no barrier or resonance calculated, and a negative one means that the step gives out energy. Single points in PySCF, in a triple-zeta basis with diffuse functions (quadruple zeta for CCSD(T)), on ωB97X-D3(BJ) structures, with a shared spin–orbit shift and, unless the value is vertical, zero-point energy. A member may never have been made. Each ion has the lowest form that any start reached. Other isomers weren't searched for, and may lie lower. The check that follows covers only the members that are marked as within it. On 16 measured thresholds of dissociative ionisation (of halomethanes, three hydrides and three carbonyls), ωB97M-V is off by a mean of 0.25 eV (2.1%), which passes the limit of 3% that was set beforehand, as do its trends."], "members": [{"member": "e⁻ + Ge(SH) → Ge⁺ + SH + 2 e⁻", "ωB97M-V": 10.96, "PBE0-D3(BJ)": 11.21, "r²SCAN-D4": 11.39, "B2GP-PLYP-D3(BJ)": 11.04, "CCSD(T)": 11.06}, {"member": "e⁻ + Ge(SH)2 → Ge(SH)⁺ + SH + 2 e⁻", "ωB97M-V": 10.5, "PBE0-D3(BJ)": 10.66, "r²SCAN-D4": 10.73, "B2GP-PLYP-D3(BJ)": 10.56, "CCSD(T)": 10.58}, {"member": "e⁻ + Ge(SH)3 → Ge(SH)2⁺ + SH + 2 e⁻", "ωB97M-V": 10.24, "PBE0-D3(BJ)": 10.31, "r²SCAN-D4": 10.29, "B2GP-PLYP-D3(BJ)": 10.24, "CCSD(T)": 10.29}, {"member": "e⁻ + Ge(SH)4 → Ge(SH)3⁺ + SH + 2 e⁻", "ωB97M-V": 10.06, "PBE0-D3(BJ)": 10.06, "r²SCAN-D4": 10.01, "B2GP-PLYP-D3(BJ)": 10.03, "CCSD(T)": 10.1}], "agreement": {"margin": 0.05, "all methods": {"on_each_member's_sign": {"agree": 4, "disagree": 0}, "on_each_pair's_order": {"agree": 6, "disagree": 0}}, "PBE0-D3(BJ) against ωB97M-V": {"on_each_member's_sign": {"agree": 4, "disagree": 0}, "on_each_pair's_order": {"agree": 6, "disagree": 0}, "mean_difference": 0.12, "mean_absolute_difference_as_percent_of_the_mean_size": 1.1, "mean_absolute_difference_in_changes_between_members_as_percent_of_their_mean_size": 28.4}, "r²SCAN-D4 against ωB97M-V": {"on_each_member's_sign": {"agree": 4, "disagree": 0}, "on_each_pair's_order": {"agree": 6, "disagree": 0}, "mean_difference": 0.165, "mean_absolute_difference_as_percent_of_the_mean_size": 1.8, "mean_absolute_difference_in_changes_between_members_as_percent_of_their_mean_size": 54.7}, "B2GP-PLYP-D3(BJ) against ωB97M-V": {"on_each_member's_sign": {"agree": 4, "disagree": 0}, "on_each_pair's_order": {"agree": 6, "disagree": 0}, "mean_difference": 0.0275, "mean_absolute_difference_as_percent_of_the_mean_size": 0.4, "mean_absolute_difference_in_changes_between_members_as_percent_of_their_mean_size": 13.2}, "CCSD(T) against ωB97M-V": {"on_each_member's_sign": {"agree": 4, "disagree": 0}, "on_each_pair's_order": {"agree": 6, "disagree": 0}, "mean_difference": 0.0675, "mean_absolute_difference_as_percent_of_the_mean_size": 0.6, "mean_absolute_difference_in_changes_between_members_as_percent_of_their_mean_size": 7.1}}}, {"quantity": "the threshold at 0 K of dissociative attachment, with the electron on what remains, in eV", "methods_and_checks": ["A threshold is the least energy that an electron has to bring for the parts at rest, with no barrier or resonance calculated, and a negative one means that the step gives out energy. Single points in PySCF, in a triple-zeta basis with diffuse functions (quadruple zeta for CCSD(T)), on ωB97X-D3(BJ) structures, with a shared spin–orbit shift and, unless the value is vertical, zero-point energy. A member may never have been made. Each ion has the lowest form that any start reached. Other isomers weren't searched for, and may lie lower. Thresholds of attachment aren't checked against measurements."], "members": [{"member": "e⁻ + Ge(SH) → Ge⁻ + SH", "ωB97M-V": 2.15, "PBE0-D3(BJ)": 2.07, "r²SCAN-D4": 2.0, "B2GP-PLYP-D3(BJ)": 2.16, "CCSD(T)": 1.99}, {"member": "e⁻ + Ge(SH)2 → Ge(SH)⁻ + SH", "ωB97M-V": 2.32, "PBE0-D3(BJ)": 2.26, "r²SCAN-D4": 2.19, "B2GP-PLYP-D3(BJ)": 2.34, "CCSD(T)": 2.24}, {"member": "e⁻ + Ge(SH)3 → Ge(SH)2⁻ + SH", "ωB97M-V": 0.39, "PBE0-D3(BJ)": 0.49, "r²SCAN-D4": 0.47, "B2GP-PLYP-D3(BJ)": 0.46, "CCSD(T)": 0.37}, {"member": "e⁻ + Ge(SH)4 → Ge(SH)3⁻ + SH", "ωB97M-V": 0.19, "PBE0-D3(BJ)": 0.28, "r²SCAN-D4": 0.21, "B2GP-PLYP-D3(BJ)": 0.27, "CCSD(T)": 0.23}], "agreement": {"margin": 0.05, "all methods": {"on_each_member's_sign": {"agree": 4, "disagree": 0}, "on_each_pair's_order": {"agree": 6, "disagree": 0}}, "PBE0-D3(BJ) against ωB97M-V": {"on_each_member's_sign": {"agree": 4, "disagree": 0}, "on_each_pair's_order": {"agree": 6, "disagree": 0}, "mean_difference": 0.0125, "mean_absolute_difference_as_percent_of_the_mean_size": 6.5, "mean_absolute_difference_in_changes_between_members_as_percent_of_their_mean_size": 8.5}, "r²SCAN-D4 against ωB97M-V": {"on_each_member's_sign": {"agree": 4, "disagree": 0}, "on_each_pair's_order": {"agree": 6, "disagree": 0}, "mean_difference": -0.045, "mean_absolute_difference_as_percent_of_the_mean_size": 7.5, "mean_absolute_difference_in_changes_between_members_as_percent_of_their_mean_size": 10.3}, "B2GP-PLYP-D3(BJ) against ωB97M-V": {"on_each_member's_sign": {"agree": 4, "disagree": 0}, "on_each_pair's_order": {"agree": 6, "disagree": 0}, "mean_difference": 0.045, "mean_absolute_difference_as_percent_of_the_mean_size": 3.6, "mean_absolute_difference_in_changes_between_members_as_percent_of_their_mean_size": 3.2}, "CCSD(T) against ωB97M-V": {"on_each_member's_sign": {"agree": 4, "disagree": 0}, "on_each_pair's_order": {"agree": 6, "disagree": 0}, "mean_difference": -0.055, "mean_absolute_difference_as_percent_of_the_mean_size": 5.9, "mean_absolute_difference_in_changes_between_members_as_percent_of_their_mean_size": 8.1}}}]}